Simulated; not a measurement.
{"formula": "Mn12O7F17", "space_group": "P1", "property": "relaxed structure and formation energy", "method": {"name": "r²SCAN+U (U = 1.7 eV on Mn)", "program": "dft", "known_error": "On oxides and halides with a U in our tests, it missed measured formation enthalpies by 0.03 eV per atom and volumes by 1% on average. Its competing phases and elements may have used any of our builds. Put on one zero, their energies agreed within 0.13 meV per atom in nine of ten, but about one magnetic run in fifty ended in another state."}, "notes": ["A learned potential took the relaxation's first steps, and DFT finished it. No distortion of lower symmetry was looked for, except any that an order of spins or orbitals brings, so the crystal may be unstable against one.", "The hull is built from a list of measured and predicted phases of these elements, in the same method. Most of those were relaxed by a learned potential and then loosely by DFT, which in a few left the potential's cell as it was.", "The energies of the metals with a U, and of O₂, F₂ and Cl₂, each have a shift that is fitted to measured formation enthalpies.", "In our tests on fluorides of Cr and Co, the method favoured the metal's higher valence by about 0.2 eV per metal atom, which bears on the energy above the hull.", "A label such as Mn1 counts that element's sites, in the structure's order.", "The formation energy is relative to Mn's fitted energy, O₂'s fitted energy and F₂'s fitted energy.", "Its gap is called direct or indirect in the zone of the magnetic cell, which is twice as large as the crystal's primitive cell and folds its bands.", "In our tests on five chlorides and bromides, the gap in r²SCAN with a U was up to 1.5 eV too narrow. We have tested no fluoride, whose gap may be several eV too narrow.", "r²SCAN+U can choose the wrong magnetic order, or give one to a crystal that really has none."], "caution": "Some of these results are doubtful; see the notes after them.", "values": {"formation_energy_eV_per_atom": -2.587, "energy_above_hull_meV_per_atom": 41, "band_gap_eV": 0.76, "gap_is_direct": false, "least_direct_gap_eV": 0.79, "density_g_per_cm3": 4.33, "volume_Å3_per_atom": 11.66, "magnetic_order": "antiferromagnetic", "kind_of_order_is_decided_in_this_method": true, "net_moment_μB_per_formula_unit": 0.0, "dimensions_of_bonding": 3, "is_polar": true, "nearest_neighbours_Å": {"Mn–O": 1.82, "Mn–F": 1.94}, "neighbours": {"Mn1, Mn4 and Mn12": "2 O at 1.82 to 1.88 Å and 4 F at 1.94 to 2.39 Å [MnO₂F₄ octahedron, uneven bonds, angles 74 to 104°]", "Mn2, Mn7, Mn8 and Mn10": "5 F at 2.02 to 2.27 Å and 1 O at 2.00 to 2.06 Å", "Mn3, Mn9 and Mn11": "2 O at 1.88 to 1.95 Å and 4 F at 1.94 to 2.33 Å [MnO₂F₄ octahedron, uneven bonds, angles 79 to 101°]", "Mn5": "3 O (1 at 1.86, 1 at 1.92 and 1 at 1.97 Å) and 3 F (1 at 1.96, 1 at 2.18 and 1 at 2.29 Å) [MnO₃F₃ octahedron, uneven bonds, angles 78 to 98°]", "Mn6": "2 O at 2.01 and 2.04 Å and 4 F (3 at 2.13 and 1 at 2.22 Å) [MnO₂F₄ octahedron, angles 76 to 112°]", "O1, O2 and O7": "3 Mn at 1.82 to 2.01 Å", "O3, O4 and O6": "3 Mn at 1.88 to 2.06 Å", "O5": "3 Mn (1 at 1.88, 1 at 1.95 and 1 at 1.97 Å)", "F1, F3, F4 and F14": "3 Mn at 1.97 to 2.39 Å", "F2 and F10": "3 Mn at 1.97 to 2.14 Å", "F5, F6, F7, F8, F16 and F17": "3 Mn at 1.94 to 2.27 Å", "F9 and F12": "3 Mn at 2.09 to 2.19 Å", "F11": "3 Mn (1 at 1.96, 1 at 2.05 and 1 at 2.22 Å)", "F13": "3 Mn (1 at 1.94, 1 at 2.17 and 1 at 2.18 Å)", "F15": "3 Mn (1 at 1.96, 1 at 2.09 and 1 at 2.35 Å, the nearest two 137° apart)"}, "shortest_distances_of_other_pairs_Å": {"Mn–Mn": 2.79}, "lowest_mixture_of_other_formulas": [{"formula": "MnF2", "space_group": "P4_2/mnm", "share_of_atoms": 0.708, "formation_energy_eV_per_atom": -2.953, "structure_is_from": "the Materials Project"}, {"formula": "MnO2", "space_group": "P4_2/mnm", "share_of_atoms": 0.292, "formation_energy_eV_per_atom": -1.836, "structure_is_from": "the Materials Project"}], "energy_above_that_mixture_meV_per_atom": 41}, "structure": {"cell": {"a": 4.758, "b": 5.691, "c": 15.574, "alpha": 88.52, "beta": 89.84, "gamma": 84.77}, "sites": [["Mn", "1a", 0, 0, 0], ["Mn", "1a", 0.0089, 0.3263, 0.5221], ["Mn", "1a", 0.0197, 0.9746, 0.6784], ["Mn", "1a", 0.0248, 0.285, 0.8519], ["Mn", "1a", 0.0223, 1.0018, 0.3414], ["Mn", "1a", 0.4852, 0.8106, 0.8403], ["Mn", "1a", 0.5092, 0.8252, 0.4981], ["Mn", "1a", 0.4956, 0.8399, 0.175], ["Mn", "1a", 0.5026, 0.5039, 0.3404], ["Mn", "1a", 0.5095, 0.4628, 0.0119], ["Mn", "1a", 0.5294, 0.4846, 0.6785], ["Mn", "1a", 0.9916, 0.2974, 0.1912], ["O", "1a", 0.211, 0.0496, 0.2383], ["O", "1a", 0.2413, 0.0431, 0.9089], ["O", "1a", 0.2854, 0.759, 0.3894], ["O", "1a", 0.3038, 0.7482, 0.7254], ["O", "1a", 0.7762, 0.2677, 0.2916], ["O", "1a", 0.7963, 0.2466, 0.633], ["O", "1a", 0.7926, 0.2494, 0.9477], ["F", "1a", 0.2219, 0.2719, 0.0856], ["F", "1a", 0.258, 0.0301, 0.5777], ["F", "1a", 0.2643, 0.2517, 0.7474], ["F", "1a", 0.2748, 0.2625, 0.4111], ["F", "1a", 0.2555, 0.7694, 0.0617], ["F", "1a", 0.2698, 0.5377, 0.9004], ["F", "1a", 0.283, 0.5408, 0.2333], ["F", "1a", 0.3226, 0.528, 0.5681], ["F", "1a", 0.7317, 0.7485, 0.9541], ["F", "1a", 0.746, 0.5315, 0.4434], ["F", "1a", 0.7551, 0.5065, 0.7894], ["F", "1a", 0.7472, 0.7627, 0.284], ["F", "1a", 0.7409, 0.5279, 0.1284], ["F", "1a", 0.7774, 0.74, 0.6116], ["F", "1a", 0.7704, 0.0376, 0.1046], ["F", "1a", 0.8129, -0.0028, 0.7858], ["F", "1a", 0.8274, 0.0287, 0.4525]], "relaxed_in": "r²SCAN+U (U = 1.7 eV on Mn)", "before_relaxation": {"source": "a calculated one from the Materials Project", "space_group": "P1", "cell": {"a": 4.843, "b": 5.822, "c": 15.821, "alpha": 88.82, "beta": 89.23, "gamma": 84.8}, "sites": [["Mn", "1a", 0, 0, 0], ["Mn", "1a", 0.0004, 0.3234, 0.5199], ["Mn", "1a", 0.0017, 0.9873, 0.6773], ["Mn", "1a", 0.0142, 0.2986, 0.8501], ["Mn", "1a", 0.0221, 0.9992, 0.34], ["Mn", "1a", 0.4768, 0.8172, 0.8382], ["Mn", "1a", 0.4989, 0.8214, 0.4978], ["Mn", "1a", 0.5007, 0.8337, 0.1762], ["Mn", "1a", 0.5038, 0.4996, 0.3397], ["Mn", "1a", 0.5119, 0.4738, 0.0099], ["Mn", "1a", 0.513, 0.4971, 0.6773], ["Mn", "1a", 0.9987, 0.2995, 0.1885], ["O", "1a", 0.2162, 0.046, 0.2357], ["O", "1a", 0.2266, 0.0436, 0.9019], ["O", "1a", 0.285, 0.762, 0.3889], ["O", "1a", 0.2866, 0.7636, 0.7268], ["O", "1a", 0.7753, 0.2603, 0.2896], ["O", "1a", 0.7839, 0.2598, 0.6297], ["O", "1a", 0.7954, 0.2602, 0.9504], ["F", "1a", 0.2321, 0.2711, 0.081], ["F", "1a", 0.2403, 0.0327, 0.5735], ["F", "1a", 0.2439, 0.2691, 0.743], ["F", "1a", 0.2593, 0.2691, 0.4089], ["F", "1a", 0.2658, 0.7723, 0.0615], ["F", "1a", 0.2722, 0.541, 0.9003], ["F", "1a", 0.2858, 0.5409, 0.2309], ["F", "1a", 0.2955, 0.5374, 0.5674], ["F", "1a", 0.7225, 0.7603, 0.9492], ["F", "1a", 0.737, 0.532, 0.4459], ["F", "1a", 0.7439, 0.5256, 0.7893], ["F", "1a", 0.7463, 0.7537, 0.2834], ["F", "1a", 0.7468, 0.5318, 0.1247], ["F", "1a", 0.7498, 0.7552, 0.6117], ["F", "1a", 0.7759, 0.0344, 0.1074], ["F", "1a", 0.782, 0.0227, 0.7836], ["F", "1a", 0.8097, 0.0299, 0.4496]]}}, "notes_on_the_results": {"notes": ["Through its 1 to 3 O and 3 to 5 F, each Mn shares edges with 2 Mn, and corners with 8 Mn (Mn–O/F–Mn 112 to 141°).", "No other structure of this formula was found to lie lower.", "Occupations of the d shells' natural orbitals, out of 1 for each spin, with U = 1.7 eV on Mn: Mn1, majority 1.00 × 2, 0.99, 0.98, 0.42 and minority 0.25, 0.11, 0.10, 0.09, 0.08; Mn2, majority 1.00 × 2, 0.99 × 2, 0.96 and minority 0.09, 0.06, 0.03 × 2, 0.02; Mn3, majority 1.00, 0.99 × 3, 0.53 and minority 0.20, 0.09, 0.08, 0.07, 0.04; Mn4, majority 1.00, 0.99 × 2, 0.98, 0.50 and minority 0.22, 0.11, 0.07 × 2, 0.06. Other sites are left out.", "The electrons with a U may settle in several states, and this is the lowest that a search found in this cell."]}, "run_times": {"relaxation_and_ground_state": ["The learned potential PET-OMat, first guess at the structure, which DFT may not use (36 atoms): 12 s on 4 vCPUs (AMD EPYC).", "r²SCAN+U single point, 73 runs (spin-polarised): from 21 s (72 atoms, 9 k-points, light settings) to 5.6 min (72 atoms, 48 k-points) on 16 vCPUs, summing to 78 min.", "r²SCAN+U search for the lowest filling of the orbitals, 2 runs (spin-polarised, light settings): 48 s (72 atoms, 4 k-points) and 56 s (36 atoms, 9 k-points) on 16 vCPUs (AMD EPYC).", "r²SCAN+U relaxation, 8 runs (spin-polarised): from 98 s (36 atoms, 50 k-points, 6 steps) to 5.5 min (72 atoms, 30 k-points, 9 steps) on 16 vCPUs, summing to 27 min.", "r²SCAN+U single point with band energies, 2 runs (72 atoms, 48 k-points, spin-polarised): 3.8 min (bands at 29 k-points) and 5.8 min (bands at 77 k-points) on 16 vCPUs (AMD EPYC).", "Together these used 31 vCPU-hours."]}}